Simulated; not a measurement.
{"formula": "Cs6O(AsO4)Br", "space_group": "F-43m", "property": "spin–orbit splittings at the band edges", "method": {"name": "r²SCAN with spin–orbit coupling", "program": "dft", "known_error": "In our tests on 11 semiconductors with no atom heavier than tellurium, r²SCAN's split-off energies were typically 5% under the measured ones (in Carrier and Wei, arXiv:cond-mat/0403409), while its gaps are usually too narrow, and its spin splittings have had only one test against measurement (Sakano et al., arXiv:1205.3005)."}, "notes": ["The bands, and so the gap, were made self-consistent with spin–orbit coupling, with no atom moved.", "The remaining notes are on the crystal's structure and ground state.", "The gap in r²SCAN+rVV10 is typically 20 to 30% too narrow, by our tests."], "values": {"r²SCAN_gap_without_the_coupling_eV": 2.4, "r²SCAN_gap_with_the_coupling_eV": 2.39, "valence_top_at": "L", "conduction_bottom_at": "Γ", "valence_spin_splitting_meV": 0, "valence_spin_splitting_coefficient_α_eV_Å": "under 0.05", "conduction_spin_splitting_meV": 0, "conduction_spin_splitting_coefficient_α_eV_Å": "under 0.05"}, "structure": {"cell": {"a": 11.579}, "sites": [["Cs", "24f", 0.2415, 0, 0], ["As", "4c", 0.25, 0.25, 0.25], ["O", "4a", 0, 0, 0], ["O", "16e", 0.3347, 0.3347, 0.3347], ["Br", "4d", 0.75, 0.75, 0.75]], "relaxed_in": "r²SCAN+rVV10", "starting_structure": "a calculated one, made by putting other elements into a structure from the Materials Project or the Crystallography Open Database and relaxing it with the learned potential PET-OMat"}, "ground_state": {"method": "r²SCAN+rVV10", "program": "dft", "energy_above_hull_meV_per_atom": 54, "magnetic_order": "none"}, "notes_on_the_results": {"notes": ["Without the coupling, the valence edge at L has three levels within 272 meV. With it, the second pair of levels there lies 20 meV lower than the first, and the third 283 meV lower. The closest fit to one threefold level has a split-off energy of 30 meV. That doesn't count as a value, since unrelated levels can fit so small an energy by chance.", "Without the coupling, the conduction edge isn't a threefold level that lies clear of the other bands, so it gets no split-off energy.", "Spins at the valence edge: the band's two branches lie within 1 meV of each other. Near L they have no splitting that is linear in k, or one with a coefficient under 0.05 eV Å.", "Spins at the conduction edge: the band's two branches lie within 1 meV of each other. Near Γ they have no splitting that is linear in k, or one with a coefficient under 0.05 eV Å."]}, "run_times": {"this_property": ["r²SCAN single point, 2 runs (13 atoms): 6 s (3×3×3 k-mesh) and 15 s (5×5×5 k-mesh) on 4 vCPUs (Intel Xeon).", "r²SCAN single point with band energies, 2 runs (13 atoms, 3×3×3 k-mesh): 14 s (bands at 13 k-points) and 27 s (bands at 22 k-points) on 4 vCPUs (Intel Xeon).", "r²SCAN+SOC single point with band energies (13 atoms, 3×3×3 k-mesh, with a search for the band edges over many further k-points): 32 s on 16 vCPUs (Intel Xeon).", "Together these used 13 vCPU-minutes."]}}